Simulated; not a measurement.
{"formula": "NbPd15Sn4", "space_group": "P4/mmm", "property": "orbital make-up of the electronic states", "method": {"name": "r²SCAN, with Löwdin's projections of the states", "program": "our DFT code", "known_error": "In our tests on 61 crystals, our DFT code and VASP agreed within 0.05 eV on a centre and 1 point on a share nine times in ten, but another choice of orbitals often changes a share by 10 to 60% of itself, and typically moves a centre by 0.1 eV, or by 0.3 for an early metal's d and 0.7 for a metal's p."}, "notes": ["Our DFT code projects the states on free atoms' orbitals, made orthogonal by Löwdin's method, and our own script averages over energy, so counts and shares are approximate.", "A shell's centre is the mean energy of the middle 80% of its filled states, over all its element's atoms, and its marks are the means around their 10% and 90% points. Its count includes its share of the bonds, so a formally empty shell has one too.", "Energies are from the Fermi level, and states are counted down to −12 eV, or −17 for Nb 4d, Sn 5s and Sn 5p. A shell may have gaps between its marks, so its centre is a mean and needn't be a level. Weight in a distant band can pull a mark far out, and the centre too.", "Densities of states are of both spins, and are converged to about 5%, except beside narrow peaks and in dips. Those at the Fermi level are averaged over about 0.1 eV, so beside a steep edge they take in its tail.", "The rest of the states lies in shells that aren't named, such as most elements' outer s, or in no orbital, as between the atoms. Most metals' empty p shells aren't projected on, so their neighbours' counts and shares take in part of that weight.", "These states are calculated without spin–orbit coupling, which would split Sn 5p."], "values": {"filled_shells": {"Nb 4d": {"electrons_per_atom": 3.9, "centre_eV": -3.63, "lower_mark_eV": -5.7, "upper_mark_eV": -1.0}, "Pd 4d": {"electrons_per_atom": 9.3, "centre_eV": -3.25, "lower_mark_eV": -5.2, "upper_mark_eV": -1.4}, "Sn 5s": {"electrons_per_atom": 1.4, "centre_eV": -7.94, "lower_mark_eV": -9.9, "upper_mark_eV": -1.4}, "Sn 5p": {"electrons_per_atom": 2.4, "centre_eV": -4.52, "lower_mark_eV": -6.2, "upper_mark_eV": -1.4}}, "states_at_the_fermi_level_per_eV_per_atom": 0.16, "mean_states_per_eV_per_atom_in_ranges_from_the_fermi_level": {"−1.5 to 0 eV": 0.61, "−0.3 to 0 eV": 0.13, "0 to 0.3 eV": 0.34, "0 to 1.5 eV": 0.55}, "shares_at_the_fermi_level_percent": {"Pd 4d": 50, "Sn 5p": 29, "Nb 4d": 12, "Sn 5s": 1, "the rest": 8}, "states_at_the_fermi_level_per_eV_per_atom_of_its_element": {"Nb 4d": 0.37, "Pd 4d": 0.1, "Sn 5s": 0.006, "Sn 5p": 0.23}}, "structure": {"cell": {"a": 3.986, "c": 19.978}, "sites": [["Nb", "1a", 0, 0, 0], ["Pd", "1c", 0.5, 0.5, 0], ["Pd", "2e", 0, 0.5, 0.5], ["Pd", "2h", 0.5, 0.5, 0.1961], ["Pd", "2h", 0.5, 0.5, 0.3987], ["Pd", "4i", 0, 0.5, 0.0947], ["Pd", "4i", 0, 0.5, 0.2985], ["Sn", "2g", 0, 0, 0.2013], ["Sn", "2g", 0, 0, 0.4004]], "relaxed_in": "r²SCAN", "starting_structure": "a calculated one from the Alexandria database"}, "ground_state": {"method": "r²SCAN", "program": "our DFT code", "energy_above_hull_meV_per_atom": 0, "magnetic_order": "none"}, "notes_on_the_results": {"notes": ["Within 1.5 eV of the Fermi level the density of states, per eV and atom and averaged over about 0.1 eV, is highest (1.16) at the lower end of that range. Within 1.5 eV of the Fermi level it is lowest (0.13) at −0.10 eV."]}, "run_times": {"this_property": ["Our DFT code, r²SCAN single point with density of states (20 atoms, 243 k-points, 1,156-point k-mesh for the density of states): 62 s on 16 vCPUs (Intel Xeon)."]}}